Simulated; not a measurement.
{"formula": "Pr2Sn2O7", "space_group": "Fd-3m", "property": "phonon spectrum", "method": {"name": "harmonic phonons by finite displacements in r²SCAN", "program": "Our DFT code for the forces and phonopy 4.13 for the interpolation, with our own scripts for the force constants and sums", "known_error": "In our tests of r²SCAN on insulators without moments, the highest optical frequency at Γ, without any longitudinal shift, was typically 1.3% from the measured one (91 crystals) and the entropy at 298 K 1.2% (62), with nine in ten within about 6 and 4%, but one soft polar mode was 30% too low."}, "notes": ["The force constants are from frozen waves at 3 distinct wavevectors, on a superlattice that is at least 15 Å across.", "The LO–TO splitting is from Born charges and ε∞ found by perturbation theory in our DFT code with r²SCAN.", "The sums over the modes are given whether or not the crystal survives to each temperature, and leave out anharmonicity and thermal expansion.", "The sums also lack the part of the 4f electrons that are held in the core.", "An instability between the calculated wavevectors could be missed, as could a weak one to a uniform strain.", "The Debye temperature is that of a Debye spectrum with the same mean frequency, and can lie far from the usual one, which rests on the sound waves.", "The dispersion's lines are in the reciprocal axes of the conventional cell, and run from Γ up to the wave that doubles the primitive cell. A point with * is interpolated, which is least sure for the lowest branches, and can make a real mode imaginary. At ζ = 0 the longitudinal modes have their shift for that direction.", "Our tests of these vibrations against measurement had no crystal with a partly filled 4f shell in the core.", "The values leave out spin–orbit coupling.", "The remaining notes are on the crystal's structure and ground state.", "Pr is calculated as trivalent, with its 4f electrons held in the core, so their moment and levels are left out. Its PAW file is pslibrary's, regenerated with an added f projector that was set by agreement with VASP.", "Pr's filled 4f level can really lie above the anions' bands, and narrow the gap greatly.", "The gap in r²SCAN is usually too narrow, unless a real 4f level lies inside it.", "The ground state's values with spin–orbit coupling are our DFT code's without it, plus the changes that VASP finds in r²SCAN, since our DFT code can't add it with our PAW files that hold 4f electrons in the core."], "structure": {"origin_choice": 2, "cell": {"a": 10.671}, "sites": [["Pr", "16c", 0, 0, 0], ["Sn", "16d", 0.5, 0.5, 0.5], ["O", "8a", 0.125, 0.125, 0.125], ["O", "48f", 0.4187, 0.125, 0.125]], "relaxed_in": "r²SCAN", "starting_structure": "a calculated one from the Materials Project"}, "values": {"has_imaginary_modes": false, "highest_frequency_cm-1": 714, "optical_frequencies_at_gamma_cm-1": [64, 64, 64, 100, 100, 107, 107, 107, 142, 142, 142, 158, 158, 158, 193, 193, 207, 207, 207, 252, 252, 252, 252, 281, 281, 281, 281, 308, 308, 308, 319, 319, 319, 343, 343, 356, 356, 356, 384, 384, 412, 412, 412, 416, 416, 416, 454, 486, 504, 504, 504, 547, 547, 547, 576, 576, 576, 648, 648, 648, 697, 697, 697], "frequencies_at_zone_boundary_cm-1": {"L": [66, 71, 71, 78, 78, 105, 105, 116, 116, 136, 137, 137, 150, 164, 171, 171, 181, 181, 181, 186, 208, 208, 216, 216, 243, 245, 257, 279, 280, 287, 287, 306, 306, 313, 313, 329, 350, 350, 377, 377, 382, 382, 403, 403, 415, 416, 416, 421, 462, 463, 503, 530, 531, 531, 536, 548, 548, 575, 575, 623, 623, 640, 649, 704, 704, 712], "X": [75, 75, 87, 87, 94, 94, 110, 110, 135, 135, 138, 138, 167, 167, 171, 171, 182, 182, 182, 182, 206, 206, 216, 216, 231, 231, 258, 258, 272, 272, 303, 303, 311, 311, 328, 328, 361, 361, 364, 364, 379, 379, 392, 392, 419, 419, 424, 424, 463, 463, 513, 513, 534, 534, 543, 543, 564, 564, 590, 590, 635, 635, 678, 678, 713, 713]}, "dispersion_cm-1": {"(ζ, 0, 0)": {"ζ = 0": [0, 0, 0, 64, 64, 64, 100, 100, 107, 107, 113, 142, 142, 148, 158, 158, 158, 193, 193, 207, 207, 236, 252, 252, 252, 252, 281, 281, 281, 281, 308, 308, 308, 319, 319, 321, 343, 343, 356, 356, 384, 384, 412, 412, 412, 416, 416, 416, 454, 486, 492, 504, 504, 504, 547, 547, 547, 576, 576, 648, 648, 648, 659, 697, 697, 697], "ζ = 1/2*": [53, 53, 72, 73, 73, 96, 98, 114, 117, 117, 134, 138, 138, 155, 155, 164, 167, 191, 196, 196, 198, 234, 235, 235, 241, 261, 264, 272, 276, 287, 292, 292, 307, 307, 324, 324, 349, 357, 357, 373, 378, 381, 406, 406, 416, 416, 417, 421, 458, 470, 507, 507, 519, 533, 543, 543, 549, 570, 570, 634, 641, 641, 664, 692, 706, 706], "ζ = 1": [75, 75, 87, 87, 94, 94, 110, 110, 135, 135, 138, 138, 167, 167, 171, 171, 182, 182, 182, 182, 206, 206, 216, 216, 231, 231, 258, 258, 272, 272, 303, 303, 311, 311, 328, 328, 361, 361, 364, 364, 379, 379, 392, 392, 419, 419, 424, 424, 463, 463, 513, 513, 534, 534, 543, 543, 564, 564, 590, 590, 635, 635, 678, 678, 713, 713]}, "(ζ, ζ, 0)": {"ζ = 0": [0, 0, 0, 64, 64, 64, 100, 100, 107, 107, 113, 142, 142, 148, 158, 158, 158, 193, 193, 207, 207, 236, 252, 252, 252, 252, 281, 281, 281, 281, 308, 308, 308, 319, 319, 321, 343, 343, 356, 356, 384, 384, 412, 412, 412, 416, 416, 416, 454, 486, 492, 504, 504, 504, 547, 547, 547, 576, 576, 648, 648, 648, 659, 697, 697, 697], "ζ = 1/2*": [66, 70, 76, 78, 88, 98, 108, 115, 126, 127, 138, 139, 141, 156, 156, 175, 176, 181, 193, 201, 202, 209, 216, 227, 236, 248, 265, 271, 279, 280, 292, 297, 311, 311, 318, 322, 353, 362, 370, 376, 377, 380, 399, 403, 416, 416, 417, 422, 462, 465, 509, 519, 526, 529, 541, 545, 548, 580, 582, 605, 627, 643, 661, 697, 705, 713], "ζ = 1": [75, 75, 87, 87, 94, 94, 110, 110, 135, 135, 138, 138, 167, 167, 171, 171, 182, 182, 182, 182, 206, 206, 216, 216, 231, 231, 258, 258, 272, 272, 303, 303, 311, 311, 328, 328, 361, 361, 364, 364, 379, 379, 392, 392, 419, 419, 424, 424, 463, 463, 513, 513, 534, 534, 543, 543, 564, 564, 590, 590, 635, 635, 678, 678, 713, 713]}, "(ζ, ζ, ζ)": {"ζ = 0": [0, 0, 0, 64, 64, 64, 100, 100, 107, 107, 113, 142, 142, 148, 158, 158, 158, 193, 193, 207, 207, 236, 252, 252, 252, 252, 281, 281, 281, 281, 308, 308, 308, 319, 319, 321, 343, 343, 356, 356, 384, 384, 412, 412, 412, 416, 416, 416, 454, 486, 492, 504, 504, 504, 547, 547, 547, 576, 576, 648, 648, 648, 659, 697, 697, 697], "ζ = 1/4*": [46, 46, 65, 74, 74, 88, 103, 103, 112, 112, 134, 140, 140, 154, 160, 161, 161, 193, 193, 205, 205, 223, 239, 239, 246, 254, 267, 280, 286, 286, 291, 302, 302, 311, 311, 327, 349, 349, 369, 369, 381, 381, 410, 410, 412, 414, 414, 419, 457, 470, 503, 514, 517, 517, 545, 547, 547, 576, 576, 636, 636, 649, 649, 701, 701, 706], "ζ = 1/2": [66, 71, 71, 78, 78, 105, 105, 116, 116, 136, 137, 137, 150, 164, 171, 171, 181, 181, 181, 186, 208, 208, 216, 216, 243, 245, 257, 279, 280, 287, 287, 306, 306, 313, 313, 329, 350, 350, 377, 377, 382, 382, 403, 403, 415, 416, 416, 421, 462, 463, 503, 530, 531, 531, 536, 548, 548, 575, 575, 623, 623, 640, 649, 704, 704, 712]}}, "density_of_states": {"bin_width_cm-1": 40, "percent_of_modes": [0, 5, 8, 9, 9, 8, 7, 8, 4, 8, 7, 3, 3, 8, 3, 3, 3, 5]}, "mean_frequency_cm-1": 334, "mean_frequency_by_element_cm-1": {"Pr": 136, "Sn": 213, "O": 425}, "debye_temperature_of_the_mean_frequency_K": 640, "widest_gap_cm-1": 30, "branch_groups": [{"branches": 36, "range_cm-1": [0, 329], "kinetic_energy_percent": {"O": 39, "Pr": 32, "Sn": 29}}, {"branches": 6, "range_cm-1": [343, 384], "kinetic_energy_percent": {"O": 85, "Sn": 12}}, {"branches": 6, "range_cm-1": [391, 424], "kinetic_energy_percent": {"O": 93}}, {"branches": 2, "range_cm-1": [454, 486], "kinetic_energy_percent": {"O": 98}}, {"branches": 16, "range_cm-1": [492, 714], "kinetic_energy_percent": {"O": 96}}], "zero_point_energy_meV_per_atom": 62.1, "vibrational_free_energy_meV_per_atom": {"50 K": 62, "100 K": 60, "200 K": 50, "298 K": 33, "600 K": -58, "1000 K": -234}, "vibrational_entropy_J_per_K_mol_atoms": {"50 K": 1.4, "100 K": 5.2, "200 K": 13.5, "298 K": 20.7, "600 K": 35.9, "1000 K": 48.1}, "isochoric_heat_capacity_J_per_K_mol_atoms": {"50 K": 3.1, "100 K": 8.4, "200 K": 15.8, "298 K": 19.6, "600 K": 23.3, "1000 K": 24.3}, "isochoric_specific_heat_at_298_K_J_per_g_K": 0.342, "mean_on_site_force_constant_N_per_m": {"Pr": 205, "Sn": 404, "O": 193}, "rms_displacement_along_one_axis_at_298_K_Å": {"Pr": 0.072, "Sn": 0.053, "O": 0.074}, "rms_displacement_along_one_axis_at_0_K_Å": {"Pr": 0.033, "Sn": 0.029, "O": 0.054}}, "ground_state": {"method": "r²SCAN", "program": "our DFT code", "energy_above_hull_meV_per_atom": 0, "magnetic_order_without_4f_moments": "none"}, "notes_on_the_results": {"notes": ["The optical frequencies at Γ are without the shift of the longitudinal modes, which takes none above the highest.", "The zone's boundary is listed only where a wave doubles the cell. The softest mode there has 100% of its kinetic energy on Pr, and moves the atoms mostly across the wavevector. Pr moves furthest."]}, "run_times": {"this_property": ["Our DFT code, r²SCAN single point (22 atoms, 4×4×4 k-mesh): 14 s on 4 vCPUs (AMD EPYC).", "Our DFT code, r²SCAN single point, 19 runs: from 12 s (22 atoms, 4×4×4 k-mesh) to 32 s (44 atoms, 32 k-points) on 16 vCPUs (AMD EPYC), summing to 7.6 min.", "Our DFT code, r²SCAN DFPT permittivity and Born charges with their ground state (22 atoms, 3×3×3 k-mesh, 4×4×4 k-mesh for the field's response in a reduced basis): 1.9 min on 16 vCPUs (AMD EPYC).", "phonopy, phonon spectrum and thermal properties from given force constants (22 atoms): 3 s on 4 vCPUs (AMD EPYC).", "phonopy, phonon density of states from given force constants (22 atoms): 2 s on 4 vCPUs (AMD EPYC).", "phonopy, phonon dispersion from given force constants (22 atoms): 2 s on 4 vCPUs (AMD EPYC).", "Together these used 2.5 vCPU-hours."]}}